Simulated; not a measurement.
{"material": "amorphous B₀.₉P₀.₁O₁.₆ on Si", "family": "amorphous insulators on silicon, germanium and other cubic channels", "design": {"channel": "Si", "host": "B", "guest": "P", "share": 0.1, "nitrogen": 0}, "what": "one periodic stack of amorphous B₀.₉P₀.₁O₁.₆ and Si(001), with two interfaces", "formula": "B49O102P5Si88", "method": "A stack is periodic, with two abrupt interfaces on Si(001), and has no native oxide, interlayer, hydrogen or fixed charge. The insulator has just enough extra anions to take the electrons of the faces' cut bonds. The insulator was melted and quenched between the faces by the learned potential PET-MAD, with every mass set to 25 u, under restraints that keep the channel whole, its back bonds free of anions, the anions apart and the film unpolarised. Then r²SCAN relaxed it for up to about eight steps at one k-point, with the channel's inner planes held, and lined up the two sides by the potentials at their atoms. The insulator's edges are medians over 5 cells of the glass alone, which PET-MAD quenched and r²SCAN relaxed. They are from PBE0 with 1/ε∞ of exact exchange, in one snapshot of PET-MAD's zero-point and 300 K vibrations. The channel's edges are HSE06's at r²SCAN's lattice, with the valence edge raised as spin–orbit coupling raises r²SCAN's. The code is our DFT code, but for the channel's lattice and spin–orbit shift and the glass's ε∞, which are VASP's.", "check_against_measurements": {"summary": "This method failed its check, against internal photoemission from one group on 12 channels and photoemission from seven groups on silicon. Between channels, a change in the insulator's conduction edge over the channel's valence edge was 0.68 eV off (root mean square), where 0.5 was allowed and predicting no change gives 0.70. A change of insulator was 0.69 eV off for electrons, against 0.64, and 0.87 for holes, against 0.92. Without silica, both were about twice as far off as predicting no change. Against internal photoemission, the conduction edges of insulators other than silica lay 0.5 eV too low on silicon, on average, and 0.5 eV too high on germanium. Barriers for holes were 0.7 eV too high on average, and Al₂O₃'s and HfO₂'s on silicon 0.9 to 2.3 eV too high. Nine of the alloy channels weren't compared, SiGe among them. The channel's gap, which the barrier for electrons subtracts, is unchecked, as are the density, the permittivity and the bonds.", "properties": {}}, "caveats": ["The potential feels no long-range field, and it sets where the ions near the interface end up, and so the interface's dipole. Melting eight pairs again in r²SCAN moved their mean barriers by up to 0.7 eV, and the standard errors leave that out.", "A stack has a gap if r²SCAN gives it over 0.3 eV at its one k-point. The others are averaged in, and the mean is unsound if they are the majority.", "By our own rule, a cell is partly crystallised if its cations' strongest Bragg peak is over half a perfect crystal's. Glassy ones have 0.15 to 0.4 of it, and some lie between.", "The hybrid's gaps of these glasses can miss those of real films by about 2 eV either way. Silica's is 9.9 eV against a measured 8.9 (Afanas'ev and Stesmans, 2000)."], "this_stack": {"electron_barrier_ev": 3.854, "hole_barrier_ev": 5.54, "r2scan_gap_at_one_k_point_ev": 0.466}, "mean_of_all_stacks": {"electron_barrier_ev": 4.052, "hole_barrier_ev": 5.343, "percent_with_a_gap": 70.0}, "partly_crystallised": false, "strongest_bragg_peak_of_the_cations": 0.152, "mean_atom_of_the_channel_faces": {"bonds_to_insulator_anions": 2.062, "bonds_to_insulator_cations": 0.0, "bonds_along_the_face": 0.0, "share_with_under_four_bonds": 0.0}, "largest_force_left_ev_angstrom": 0.136, "quench_ps": 14.1, "structure_from_learned_potential": {"lattice_angstrom": [[10.88, 0.0, 0.0], [0.0, 10.88, 0.0], [0.0, 0.0, 34.339]], "sites_fractional": [["Si", 0.9792, 0.9896, 0.3964], ["Si", 0.2819, 0.261, 0.3971], ["Si", 0.0262, 0.5149, 0.3949], ["Si", 0.223, 0.7259, 0.3972], ["Si", 0.5584, 0.9751, 0.4162], ["Si", 0.703, 0.2192, 0.3963], ["Si", 0.4752, 0.4789, 0.4031], ["Si", 0.7988, 0.7629, 0.3992], ["Si", 0.133, 0.3674, 0.3576], ["Si", 0.3664, 0.1414, 0.3489], ["Si", 0.1232, 0.8767, 0.3583], ["Si", 0.3713, 0.618, 0.3593], ["Si", 0.6148, 0.3774, 0.3585], ["Si", 0.8619, 0.1238, 0.3577], ["Si", 0.6373, 0.8624, 0.3625], ["Si", 0.8861, 0.6214, 0.3557], ["Si", 0.9967, 0.2478, 0.3189], ["Si", 0.2481, 0.9971, 0.3171], ["Si", 0.0024, 0.753, 0.3164], ["Si", 0.2498, 0.4982, 0.317], ["Si", 0.5055, 0.2547, 0.3149], ["Si", 0.7457, 0.9942, 0.318], ["Si", 0.4999, 0.7472, 0.3208], ["Si", 0.7484, 0.4986, 0.3189], ["Si", 0.125, 0.125, 0.2772], ["Si", 0.375, 0.375, 0.2772], ["Si", 0.125, 0.625, 0.2772], ["Si", 0.375, 0.875, 0.2772], ["Si", 0.625, 0.125, 0.2772], ["Si", 0.875, 0.375, 0.2772], ["Si", 0.625, 0.625, 0.2772], ["Si", 0.875, 0.875, 0.2772], ["Si", 0.0, 0.0, 0.2376], ["Si", 0.25, 0.25, 0.2376], ["Si", 0.0, 0.5, 0.2376], ["Si", 0.25, 0.75, 0.2376], ["Si", 0.5, 0.0, 0.2376], ["Si", 0.75, 0.25, 0.2376], ["Si", 0.5, 0.5, 0.2376], ["Si", 0.75, 0.75, 0.2376], ["Si", 0.125, 0.375, 0.198], ["Si", 0.375, 0.125, 0.198], ["Si", 0.125, 0.875, 0.198], ["Si", 0.375, 0.625, 0.198], ["Si", 0.625, 0.375, 0.198], ["Si", 0.875, 0.125, 0.198], ["Si", 0.625, 0.875, 0.198], ["Si", 0.875, 0.625, 0.198], ["Si", 0.0, 0.25, 0.1584], ["Si", 0.25, 0.0, 0.1584], ["Si", 0.0, 0.75, 0.1584], ["Si", 0.25, 0.5, 0.1584], ["Si", 0.5, 0.25, 0.1584], ["Si", 0.75, 0.0, 0.1584], ["Si", 0.5, 0.75, 0.1584], ["Si", 0.75, 0.5, 0.1584], ["Si", 0.125, 0.125, 0.1188], ["Si", 0.375, 0.375, 0.1188], ["Si", 0.125, 0.625, 0.1188], ["Si", 0.375, 0.875, 0.1188], ["Si", 0.625, 0.125, 0.1188], ["Si", 0.875, 0.375, 0.1188], ["Si", 0.625, 0.625, 0.1188], ["Si", 0.875, 0.875, 0.1188], ["Si", 0.0025, 0.9981, 0.0811], ["Si", 0.2495, 0.2538, 0.0771], ["Si", 0.9989, 0.4961, 0.0779], ["Si", 0.2525, 0.7504, 0.0806], ["Si", 0.4948, 0.0033, 0.0799], ["Si", 0.752, 0.2539, 0.0788], ["Si", 0.5018, 0.4952, 0.079], ["Si", 0.754, 0.7466, 0.0814], ["Si", 0.1217, 0.3744, 0.0353], ["Si", 0.378, 0.1302, 0.0374], ["Si", 0.1303, 0.8783, 0.0423], ["Si", 0.3746, 0.623, 0.0421], ["Si", 0.6304, 0.3792, 0.0372], ["Si", 0.8829, 0.1249, 0.0427], ["Si", 0.6226, 0.8693, 0.0461], ["Si", 0.8737, 0.6259, 0.0399], ["Si", 0.0188, 0.2175, 0.9979], ["Si", 0.2332, 0.0178, 0.0014], ["Si", 0.0219, 0.7368, 0.0049], ["Si", 0.2296, 0.5306, 0.0014], ["Si", 0.5389, 0.2212, 0.0001], ["Si", 0.7391, 0.0046, 0.0109], ["Si", 0.5146, 0.737, 0.0055], ["Si", 0.7245, 0.5355, 0.9985], ["B", 0.0687, 0.0756, 0.7366], ["O", 0.9694, 0.4113, 0.7091], ["B", 0.0282, 0.4348, 0.585], ["O", 0.8359, 0.0219, 0.6956], ["O", 0.8889, 0.1079, 0.9055], ["B", 0.8495, 0.7531, 0.8183], ["O", 0.3135, 0.4236, 0.8957], ["O", 0.6512, 0.6983, 0.506], ["B", 0.7861, 0.0777, 0.7276], ["B", 0.7628, 0.331, 0.8269], ["O", 0.8646, 0.7931, 0.4994], ["B", 0.1767, 0.9133, 0.7732], ["O", 0.7894, 0.4127, 0.7466], ["B", 0.0441, 0.4932, 0.8954], ["B", 0.876, 0.7437, 0.6407], ["O", 0.2066, 0.2591, 0.7657], ["O", 0.0318, 0.069, 0.4334], ["O", 0.0899, 0.2947, 0.4481], ["B", 0.357, 0.8602, 0.9479], ["O", 0.7599, 0.0102, 0.7603], ["O", 0.9059, 0.3205, 0.4847], ["O", 0.083, 0.5573, 0.6721], ["O", 0.7706, 0.6931, 0.4414], ["O", 0.5673, 0.9286, 0.5274], ["O", 0.3746, 0.3662, 0.4134], ["B", 0.6626, 0.7805, 0.6479], ["B", 0.9896, 0.3764, 0.835], ["O", 0.8098, 0.8017, 0.7421], ["O", 0.2682, 0.7882, 0.4383], ["B", 0.0853, 0.2553, 0.776], ["O", 0.1284, 0.6386, 0.9927], ["O", 0.7245, 0.1054, 0.5611], ["O", 0.7372, 0.201, 0.5004], ["O", 0.2, 0.711, 0.6302], ["P", 0.9735, 0.544, 0.5165], ["O", 0.4476, 0.8136, 0.9713], ["O", 0.6005, 0.0888, 0.911], ["O", 0.8432, 0.5667, 0.4988], ["B", 0.579, 0.0539, 0.8741], ["O", 0.3377, 0.6444, 0.7311], ["B", 0.2293, 0.7325, 0.8153], ["O", 0.0178, 0.3183, 0.5975], ["O", 0.2301, 0.9568, 0.8755], ["O", 0.7442, 0.2389, 0.9358], ["O", 0.0298, 0.6729, 0.526], ["O", 0.4324, 0.8323, 0.7472], ["O", 0.0176, 0.1597, 0.7625], ["B", 0.876, 0.4751, 0.7267], ["B", 0.8098, 0.9134, 0.6775], ["B", 0.8018, 0.2656, 0.4729], ["O", 0.1279, 0.1178, 0.9884], ["P", 0.1268, 0.1551, 0.459], ["O", 0.9658, 0.673, 0.6228], ["B", 0.1983, 0.0709, 0.8644], ["O", 0.6245, 0.0966, 0.8388], ["B", 0.9745, 0.7867, 0.5193], ["O", 0.2829, 0.9527, 0.9617], ["B", 0.7862, 0.8922, 0.7692], ["B", 0.3493, 0.2379, 0.8416], ["P", 0.7683, 0.6907, 0.4862], ["O", 0.3112, 0.4445, 0.7579], ["B", 0.4066, 0.9302, 0.7703], ["O", 0.0873, 0.1192, 0.8767], ["O", 0.4258, 0.2584, 0.8728], ["O", 0.7812, 0.4942, 0.9576], ["O", 0.9491, 0.2464, 0.9569], ["B", 0.5397, 0.0102, 0.8247], ["O", 0.0659, 0.4353, 0.8609], ["O", 0.7282, 0.5173, 0.8904], ["O", 0.8896, 0.8774, 0.4124], ["O", 0.0592, 0.4729, 0.4909], ["O", 0.9646, 0.8008, 0.9661], ["B", 0.9838, 0.054, 0.8853], ["O", 0.606, 0.9385, 0.46], ["O", 0.5277, 0.444, 0.8945], ["B", 0.2537, 0.4815, 0.9244], ["O", 0.1205, 0.623, 0.4109], ["B", 0.8629, 0.1973, 0.9317], ["O", 0.6184, 0.6394, 0.9901], ["O", 0.0929, 0.1112, 0.7], ["O", 0.8892, 0.7415, 0.8556], ["O", 0.6525, 0.9219, 0.5899], ["O", 0.7598, 0.273, 0.4359], ["O", 0.0222, 0.8907, 0.5339], ["O", 0.2545, 0.6198, 0.7986], ["B", 0.7461, 0.9922, 0.5766], ["O", 0.2755, 0.7545, 0.8512], ["O", 0.3752, 0.8884, 0.6433], ["O", 0.1029, 0.3418, 0.661], ["O", 0.4991, 0.9611, 0.8609], ["O", 0.084, 0.9592, 0.7515], ["O", 0.2696, 0.8245, 0.7004], ["O", 0.7957, 0.9383, 0.9726], ["B", 0.3632, 0.8651, 0.4465], ["B", 0.0511, 0.4371, 0.6804], ["B", 0.7745, 0.2898, 0.7557], ["O", 0.952, 0.4529, 0.4303], ["B", 0.2925, 0.3393, 0.7789], ["O", 0.5337, 0.2474, 0.9531], ["O", 0.4567, 0.8393, 0.582], ["O", 0.9341, 0.5196, 0.9117], ["B", 0.5543, 0.8936, 0.5651], ["O", 0.594, 0.1182, 0.408], ["O", 0.4833, 0.5809, 0.7882], ["P", 0.3615, 0.5739, 0.7707], ["O", 0.5413, 0.5463, 0.4365], ["O", 0.2697, 0.1424, 0.8412], ["B", 0.4569, 0.8239, 0.6221], ["O", 0.3403, 0.8094, 0.9126], ["O", 0.7581, 0.2631, 0.7938], ["O", 0.1402, 0.5291, 0.9187], ["O", 0.9727, 0.9355, 0.8727], ["O", 0.6563, 0.3681, 0.8445], ["B", 0.6386, 0.4428, 0.8757], ["O", 0.758, 0.7059, 0.6356], ["O", 0.8633, 0.9434, 0.5766], ["O", 0.3005, 0.4864, 0.9619], ["O", 0.3602, 0.3195, 0.8115], ["O", 0.7926, 0.8614, 0.8081], ["O", 0.2894, 0.9713, 0.7761], ["B", 0.8469, 0.6855, 0.753], ["O", 0.9503, 0.4755, 0.5554], ["B", 0.3497, 0.7685, 0.7243], ["O", 0.1541, 0.8106, 0.795], ["O", 0.8292, 0.8346, 0.9141], ["O", 0.8707, 0.6011, 0.7251], ["O", 0.6899, 0.8802, 0.6713], ["B", 0.8636, 0.8587, 0.9511], ["O", 0.9041, 0.0746, 0.5225], ["B", 0.8958, 0.8391, 0.8804], ["O", 0.1782, 0.9635, 0.6555], ["B", 0.2838, 0.8451, 0.8787], ["O", 0.8667, 0.6602, 0.792], ["B", 0.8132, 0.5097, 0.9188], ["B", 0.9328, 0.9754, 0.5447], ["O", 0.7731, 0.2023, 0.7273], ["O", 0.5028, 0.988, 0.7885], ["O", 0.6361, 0.1065, 0.9994], ["B", 0.272, 0.8861, 0.6652], ["O", 0.2458, 0.1566, 0.43], ["O", 0.9053, 0.8451, 0.6621], ["B", 0.0706, 0.2667, 0.631], ["B", 0.9963, 0.3782, 0.4613], ["B", 0.1208, 0.0695, 0.6633], ["O", 0.0377, 0.3431, 0.8001], ["P", 0.0988, 0.6244, 0.6315], ["B", 0.4261, 0.3759, 0.8875], ["O", 0.5446, 0.7512, 0.6396], ["O", 0.0885, 0.1442, 0.6321], ["O", 0.111, 0.5166, 0.6007], ["O", 0.8711, 0.3563, 0.8461], ["B", 0.79, 0.1312, 0.528], ["B", 0.5279, 0.9071, 0.4906], ["O", 0.4113, 0.9407, 0.4176], ["O", 0.4106, 0.8672, 0.4832], ["B", 0.6276, 0.1919, 0.9317]]}, "structure_after_r2scan": {"lattice_angstrom": [[10.88, 0.0, 0.0], [0.0, 10.88, 0.0], [0.0, 0.0, 34.339]], "sites_fractional": [["Si", 0.9806, 0.9943, 0.3954], ["Si", 0.2856, 0.2668, 0.3967], ["Si", 0.0276, 0.5193, 0.3929], ["Si", 0.2239, 0.7296, 0.3948], ["Si", 0.5596, 0.9801, 0.4113], ["Si", 0.7057, 0.2225, 0.3931], ["Si", 0.4776, 0.4859, 0.4002], ["Si", 0.7989, 0.768, 0.3972], ["Si", 0.1346, 0.3696, 0.3566], ["Si", 0.3673, 0.1448, 0.3487], ["Si", 0.1229, 0.881, 0.3578], ["Si", 0.3713, 0.6216, 0.3582], ["Si", 0.6173, 0.382, 0.3577], ["Si", 0.8646, 0.1263, 0.3568], ["Si", 0.6387, 0.8634, 0.3598], ["Si", 0.8851, 0.6239, 0.3547], ["Si", 0.9987, 0.2492, 0.3183], ["Si", 0.2496, 0.9986, 0.317], ["Si", 0.0036, 0.755, 0.316], ["Si", 0.2514, 0.5002, 0.3164], ["Si", 0.5085, 0.2571, 0.3148], ["Si", 0.7486, 0.9965, 0.3171], ["Si", 0.4995, 0.7478, 0.3195], ["Si", 0.7495, 0.4999, 0.3178], ["Si", 0.125, 0.125, 0.2772], ["Si", 0.375, 0.375, 0.2772], ["Si", 0.125, 0.625, 0.2772], ["Si", 0.375, 0.875, 0.2772], ["Si", 0.625, 0.125, 0.2772], ["Si", 0.875, 0.375, 0.2772], ["Si", 0.625, 0.625, 0.2772], ["Si", 0.875, 0.875, 0.2772], ["Si", 0.0, 0.0, 0.2376], ["Si", 0.25, 0.25, 0.2376], ["Si", 0.0, 0.5, 0.2376], ["Si", 0.25, 0.75, 0.2376], ["Si", 0.5, 0.0, 0.2376], ["Si", 0.75, 0.25, 0.2376], ["Si", 0.5, 0.5, 0.2376], ["Si", 0.75, 0.75, 0.2376], ["Si", 0.125, 0.375, 0.198], ["Si", 0.375, 0.125, 0.198], ["Si", 0.125, 0.875, 0.198], ["Si", 0.375, 0.625, 0.198], ["Si", 0.625, 0.375, 0.198], ["Si", 0.875, 0.125, 0.198], ["Si", 0.625, 0.875, 0.198], ["Si", 0.875, 0.625, 0.198], ["Si", 0.0, 0.25, 0.1584], ["Si", 0.25, 0.0, 0.1584], ["Si", 0.0, 0.75, 0.1584], ["Si", 0.25, 0.5, 0.1584], ["Si", 0.5, 0.25, 0.1584], ["Si", 0.75, 0.0, 0.1584], ["Si", 0.5, 0.75, 0.1584], ["Si", 0.75, 0.5, 0.1584], ["Si", 0.125, 0.125, 0.1188], ["Si", 0.375, 0.375, 0.1188], ["Si", 0.125, 0.625, 0.1188], ["Si", 0.375, 0.875, 0.1188], ["Si", 0.625, 0.125, 0.1188], ["Si", 0.875, 0.375, 0.1188], ["Si", 0.625, 0.625, 0.1188], ["Si", 0.875, 0.875, 0.1188], ["Si", 0.0016, 0.9983, 0.0808], ["Si", 0.2491, 0.2535, 0.0769], ["Si", 0.9972, 0.4973, 0.0775], ["Si", 0.2522, 0.7503, 0.0803], ["Si", 0.4945, 0.0036, 0.0795], ["Si", 0.7521, 0.2525, 0.0785], ["Si", 0.4999, 0.4963, 0.0787], ["Si", 0.7521, 0.7478, 0.0808], ["Si", 0.1187, 0.3728, 0.0349], ["Si", 0.3763, 0.1294, 0.0364], ["Si", 0.129, 0.8776, 0.0419], ["Si", 0.3711, 0.6218, 0.0408], ["Si", 0.6277, 0.3774, 0.0371], ["Si", 0.8792, 0.1207, 0.0414], ["Si", 0.6192, 0.8689, 0.0448], ["Si", 0.871, 0.6266, 0.0386], ["Si", 0.0165, 0.2153, 0.9979], ["Si", 0.2295, 0.0179, 0.0007], ["Si", 0.0198, 0.7383, 0.0043], ["Si", 0.2233, 0.5296, 0.0003], ["Si", 0.5383, 0.2202, 0.999], ["Si", 0.7355, 0.0014, 0.0083], ["Si", 0.5099, 0.7368, 0.0043], ["Si", 0.7179, 0.5351, 0.9988], ["B", 0.0533, 0.1007, 0.7483], ["O", 0.9234, 0.4488, 0.7134], ["B", 0.0022, 0.4568, 0.5893], ["O", 0.7647, 0.0452, 0.6894], ["O", 0.897, 0.1047, 0.9068], ["B", 0.8482, 0.7821, 0.8139], ["O", 0.3491, 0.5104, 0.8934], ["O", 0.6449, 0.7126, 0.503], ["B", 0.7494, 0.1056, 0.7235], ["B", 0.78, 0.3277, 0.8251], ["O", 0.8615, 0.8003, 0.4965], ["B", 0.1769, 0.9303, 0.7717], ["O", 0.7323, 0.4369, 0.7433], ["B", 0.0436, 0.5143, 0.9053], ["B", 0.7984, 0.7544, 0.6405], ["O", 0.2009, 0.3146, 0.7648], ["O", 0.0345, 0.0743, 0.4324], ["O", 0.085, 0.3014, 0.4476], ["B", 0.3568, 0.8652, 0.9462], ["O", 0.7562, 0.0464, 0.7587], ["O", 0.8993, 0.3304, 0.4828], ["O", 0.0364, 0.5971, 0.677], ["O", 0.77, 0.698, 0.4394], ["O", 0.5683, 0.9505, 0.5229], ["O", 0.3771, 0.3736, 0.412], ["B", 0.5884, 0.8076, 0.6434], ["B", 0.9951, 0.3608, 0.8488], ["O", 0.7674, 0.8356, 0.7401], ["O", 0.2726, 0.7918, 0.4355], ["B", 0.1004, 0.2837, 0.787], ["O", 0.1238, 0.6385, 0.9905], ["O", 0.716, 0.1269, 0.5616], ["O", 0.7303, 0.2135, 0.4996], ["O", 0.1063, 0.7683, 0.6318], ["P", 0.9645, 0.5516, 0.5162], ["O", 0.4436, 0.8084, 0.9685], ["O", 0.5896, 0.0995, 0.9066], ["O", 0.8344, 0.5748, 0.4981], ["B", 0.5752, 0.0723, 0.8693], ["O", 0.3566, 0.6697, 0.7246], ["B", 0.2598, 0.7513, 0.8093], ["O", 0.9997, 0.3421, 0.6043], ["O", 0.253, 0.9863, 0.8706], ["O", 0.7429, 0.2363, 0.9326], ["O", 0.0181, 0.6803, 0.5273], ["O", 0.4273, 0.8673, 0.7426], ["O", 0.0395, 0.1776, 0.7795], ["B", 0.8183, 0.507, 0.7263], ["B", 0.7373, 0.9321, 0.6748], ["B", 0.7963, 0.2729, 0.4713], ["O", 0.1242, 0.1161, 0.9858], ["P", 0.1251, 0.1632, 0.4589], ["O", 0.8876, 0.672, 0.6278], ["B", 0.208, 0.0992, 0.8643], ["O", 0.6071, 0.1362, 0.8352], ["B", 0.9643, 0.7942, 0.5199], ["O", 0.2815, 0.9549, 0.9607], ["B", 0.7756, 0.927, 0.7676], ["B", 0.3441, 0.2861, 0.8441], ["P", 0.7631, 0.6998, 0.4842], ["O", 0.3462, 0.468, 0.7529], ["B", 0.4005, 0.9643, 0.7658], ["O", 0.0932, 0.1331, 0.8775], ["O", 0.415, 0.313, 0.8757], ["O", 0.7612, 0.4884, 0.9563], ["O", 0.9438, 0.2499, 0.9574], ["B", 0.5355, 0.0424, 0.8189], ["O", 0.0441, 0.4152, 0.881], ["O", 0.7743, 0.504, 0.8871], ["O", 0.8888, 0.8823, 0.4106], ["O", 0.0512, 0.4849, 0.4898], ["O", 0.9649, 0.8094, 0.9661], ["B", 0.9949, 0.0596, 0.8865], ["O", 0.6083, 0.9502, 0.4556], ["O", 0.5602, 0.4742, 0.8901], ["B", 0.2623, 0.5241, 0.921], ["O", 0.1216, 0.6272, 0.4085], ["B", 0.8628, 0.1968, 0.9315], ["O", 0.6138, 0.6397, 0.9884], ["O", 0.0394, 0.146, 0.7116], ["O", 0.8943, 0.7604, 0.8497], ["O", 0.6227, 0.9513, 0.5884], ["O", 0.7581, 0.2726, 0.4338], ["O", 0.0066, 0.8984, 0.5357], ["O", 0.3111, 0.6434, 0.7959], ["B", 0.726, 0.0104, 0.5758], ["O", 0.2891, 0.7854, 0.8456], ["O", 0.2991, 0.9356, 0.6281], ["O", 0.0695, 0.382, 0.6688], ["O", 0.5117, 0.9721, 0.8526], ["O", 0.0725, 0.978, 0.7564], ["O", 0.2851, 0.8381, 0.69], ["O", 0.7855, 0.937, 0.9684], ["B", 0.3659, 0.871, 0.4429], ["B", 0.0098, 0.4761, 0.6865], ["B", 0.7487, 0.3144, 0.7521], ["O", 0.9509, 0.4602, 0.4283], ["B", 0.2988, 0.3805, 0.7778], ["O", 0.5331, 0.2528, 0.952], ["O", 0.4187, 0.9013, 0.5729], ["O", 0.9438, 0.5519, 0.9261], ["B", 0.5324, 0.9318, 0.5604], ["O", 0.5917, 0.1236, 0.4017], ["O", 0.53, 0.6074, 0.7719], ["P", 0.3999, 0.5987, 0.7625], ["O", 0.5458, 0.5577, 0.4324], ["O", 0.2733, 0.1835, 0.843], ["B", 0.3956, 0.8758, 0.6115], ["O", 0.3455, 0.8277, 0.9087], ["O", 0.7854, 0.2828, 0.7883], ["O", 0.1512, 0.5751, 0.912], ["O", 0.9915, 0.9416, 0.8726], ["O", 0.677, 0.3855, 0.8388], ["B", 0.6697, 0.4527, 0.8723], ["O", 0.6792, 0.7254, 0.6324], ["O", 0.8355, 0.9478, 0.574], ["O", 0.286, 0.4876, 0.9588], ["O", 0.3544, 0.364, 0.8129], ["O", 0.8053, 0.8983, 0.8053], ["O", 0.2824, 0.0012, 0.7727], ["B", 0.8013, 0.7171, 0.7495], ["O", 0.9412, 0.4782, 0.5542], ["B", 0.3561, 0.7948, 0.7184], ["O", 0.1796, 0.8125, 0.7851], ["O", 0.8416, 0.8362, 0.9111], ["O", 0.8013, 0.631, 0.7211], ["O", 0.6167, 0.9, 0.6694], ["B", 0.8647, 0.862, 0.9493], ["O", 0.8926, 0.0842, 0.5228], ["B", 0.9087, 0.8479, 0.8782], ["O", 0.1625, 0.0076, 0.6769], ["B", 0.2958, 0.8704, 0.8748], ["O", 0.8439, 0.6907, 0.7863], ["B", 0.8239, 0.5151, 0.9231], ["B", 0.9148, 0.9822, 0.5446], ["O", 0.7337, 0.2301, 0.7229], ["O", 0.4961, 0.0278, 0.7825], ["O", 0.6345, 0.1043, 0.9952], ["B", 0.2468, 0.9248, 0.6638], ["O", 0.2458, 0.1671, 0.4305], ["O", 0.8301, 0.8596, 0.6596], ["B", 0.0462, 0.3001, 0.6398], ["B", 0.9917, 0.3859, 0.4598], ["B", 0.0917, 0.1088, 0.6768], ["O", 0.0688, 0.3615, 0.8163], ["P", 0.0305, 0.6596, 0.6357], ["B", 0.4438, 0.432, 0.8863], ["O", 0.4705, 0.7951, 0.6311], ["O", 0.0704, 0.1785, 0.6439], ["O", 0.0636, 0.5535, 0.606], ["O", 0.8795, 0.313, 0.8495], ["B", 0.7817, 0.1464, 0.5281], ["B", 0.5303, 0.9216, 0.4863], ["O", 0.4123, 0.9451, 0.4132], ["O", 0.4149, 0.8767, 0.4794], ["B", 0.624, 0.1965, 0.93]]}, "definitions": "The barrier for holes is the channel's valence edge less the insulator's, and that for electrons is the insulator's conduction edge less the channel's. By our own rule, the glass's valence edge passes over one filled level for every 20 anions, which in oxides usually puts it 0.2 to 0.7 eV under the highest, and with nitrogen can put it further. Its conduction edge passes over up to as many empty levels that are spread over fewer than ten atoms.", "run_times": ["r²SCAN and HSE06 on the channel's crystal in our DFT code (8 atoms): 26 s on 16 vCPUs (Intel Xeon).", "melt, quench and vibrations of the glass with PET-MAD, 6 runs (130 atoms): 2,866 to 3,003 s each on 4 vCPUs (AMD EPYC).", "r²SCAN relaxation of the glass in our DFT code, with no result: 2,467 s on 16 vCPUs (Intel Xeon).", "r²SCAN relaxation of the glass in our DFT code, 5 runs (130 atoms): 525 to 730 s each on 16 vCPUs (AMD EPYC, Intel Xeon).", "levels of the glass in our DFT code, once with HSE06 and twice with dielectric-dependent PBE0, 5 runs (130 atoms): 299 to 601 s each on 16 vCPUs (AMD EPYC, Intel Xeon).", "melt and quench of the insulator on the channel with PET-MAD, 10 runs (244 atoms): 558 to 1,752 s each on 16 vCPUs (AMD EPYC, Intel Xeon).", "r²SCAN relaxation of the stack in our DFT code, 10 runs (244 atoms): 106 to 374 s each on 16 vCPUs (AMD EPYC, Intel Xeon)."]}